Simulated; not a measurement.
{"formula": "RbYS2", "space_group": "R-3m", "property": "point defect", "of": {"defect": "Y vacancy"}, "method": {"name": "r²SCAN+rVV10 supercell at one k-point, searched from several starting structures in PBEsol, corrected for its size, and set against HSE06's band edges", "program": "VASP 6.6.1, with our DFT code for the band edges and the permittivity, and pydefect 0.10.1 for the correction", "known_error": "This sort of defect wasn't checked systematically, but donors' levels deeper than 0.1 eV were 0.4 eV from measured ones on average, and anion vacancies' 0.6 eV, and localised holes were up to 0.8 eV too deep; formation energies were 0.5 eV off for Schottky and Frenkel pairs, nearly all in halides, and a like calculation of neutral oxygen vacancies was 0.8 eV off."}, "notes": ["Charges from +3 to −3 were calculated, in a supercell of 48 atoms whose images lie 11.4 Å apart. There, at one mean-value k-point, away from Γ, VASP relaxed 42 defect structures with PBEsol, and then, with r²SCAN+rVV10, the best at each charge that the defect held. A relaxation stops, often at its first step in the second functional, once it is predicted to gain under 4 meV more in the first or 8 meV in the second, and that gain is counted. One that runs out of steps may have up to 50 meV left. The size correction (after Kumagai and Oba) uses a static permittivity of 7.2 to 12.4 by axis.", "At a charge of −1 or above, the vacancy's holes can bond the anions around it in many ways. So further starting structures brought those anions together, or moved one towards the empty site. The most promising new structures, if any, were also relaxed in r²SCAN+rVV10, and count where it finds them clearly lower. A still lower one isn't ruled out.", "The remaining notes are on the crystal's structure and ground state.", "The gap in r²SCAN+rVV10 is typically 20 to 30% too narrow, by our tests."], "caution": "Some of these results are doubtful; see the notes after them.", "structure": {"cell": {"a": 4.046, "c": 22.828}, "sites": [["Rb", "3a", 0, 0, 0], ["Y", "3b", 0, 0, 0.5], ["S", "6c", 0, 0, 0.2313]], "relaxed_in": "r²SCAN+rVV10", "starting_structure": "a measured one from the Crystallography Open Database"}, "values": {"host_band_gap_eV": 3.27, "stable_charges": [3, 1, -2, -3], "further_charges_may_be_stable": true, "transition_levels": [{"charges": "+3/+1", "above_valence_band_eV": 0.43, "below_conduction_band_eV": 2.83}, {"charges": "+1/-2", "above_valence_band_eV": null, "below_conduction_band_eV": null}, {"charges": "-2/-3", "above_valence_band_eV": 1.69, "below_conduction_band_eV": 1.58, "kind": "hole localised at the defect"}], "formation_energy_with_fermi_level_at_valence_band_top_eV": {"+3": 1.73, "+2": 2.2, "+1": 2.59, "0": 4.09, "-1": 5.05, "-2": 6.19, "-3": 7.87}, "formation_energy_with_fermi_level_in_mid_gap_eV": 2.92, "growth_for_these_energies": {"favours_the_defect": "most", "chemical_potentials_from_elements_at_0_K_eV": {"Y": -6.21}, "in_equilibrium_with": ["solid Rb₂S₅ from the Materials Project", "solid Rb₂S₃ from the Materials Project"]}, "opposite_growth": {"chemical_potentials_from_elements_at_0_K_eV": {"Y": -0.51}, "in_equilibrium_with": ["elemental Rb", "solid YS from the Materials Project"], "adds_to_formation_energy_eV": 5.71}, "unpaired_electrons": {"+3": 0, "+1": 0, "-2": 1, "-3": 0}, "capture_of_a_carrier": {"charge_before": -2, "captures": "electron", "zero_phonon_line_eV": 1.58, "relaxation_energy_eV": 0.52, "mean_phonon_energy_meV": 25, "huang_rhys_factor": 21.1, "classical_barrier_to_nonradiative_capture_eV": 0.53, "emission_peak_if_radiative_eV": 1.06, "emission_width_at_300_K_eV": 0.4}}, "ground_state": {"method": "r²SCAN+rVV10", "program": "our DFT code", "energy_above_hull_meV_per_atom": 0, "magnetic_order": "none"}, "notes_on_the_results": {"notes": ["Aligned by the mean electrostatic potential, HSE06's valence-band top lies 0.37 eV below r²SCAN+rVV10's, and its conduction-band bottom 0.24 eV above r²SCAN+rVV10's, whose gap is 2.66 eV with the supercell's settings. Unless it is said below, a deep level stays put while those edges move, so its depth changes by that edge's shift.", "The level (+3/+1) takes more than one electron at once, but there the charge +2 lies 0.04 eV higher, so near that a negative U isn't shown. The level (+1/−2) isn't settled, since if the localised hole comes out too deep, it comes out too near the valence band. The crossing (+1/−3) doesn't depend on that, and lies 1.32 eV above the valence-band top. At the level (−2/−3) the hole is localised on a single S (one with 3 Rb and 2 Y neighbours). Its energy is taken from the orbital that it empties, in the distorted cell with that orbital filled, since r²SCAN would spread it out, and moves with the valence-band top from r²SCAN to HSE06.", "At a charge of −3, its 6 nearest S (at first 2.76 Å away) move about 0.2 Å outwards. At a charge of +1, one S atom nearby moves 2.4 Å, into the empty site, and then has 2 S at 2.12 Å. At a charge of +3, one S atom nearby moves 3.1 Å, into the empty site, and then has 3 S at 2.09 to 2.18 Å. At a charge of −2 the defect has the localised hole. 66% of its orbital is on one S, with 6% on another S nearby. The first S's 2 bonds to Y, of 2.67 Å, lengthen by 0.13 Å, and its 3 bonds to Rb, of 3.18 to 3.26 Å, lengthen by between 0.06 and 0.10 Å.", "At a charge of −1 it or the atoms near it can rearrange, but the best such structure that was found misses being stable by 0.06 eV where it comes nearest: its 6 nearest S (at first 2.76 Å away) move by up to 0.3 Å outwards and 0.7 Å inwards, and two S have formed a bond of 2.12 Å.", "At a charge of −2 the defect can capture an electron from the conduction-band bottom, which frees 1.58 eV. The atoms then move, by 2.7 amu^½ Å in mass-weighted distance, and give 0.52 eV to phonons, so the emission peaks at 1.06 eV. Of that relaxation, 0.21 eV is the correction for the cell's size, mostly for the ions' polarisation beyond it. The motion and its forces are only those within the cell. By the forces that set off that motion, the phonons' mean energy is 25 meV, and so the Huang–Rhys factor is 21. That makes the band 0.27 eV wide at half its height in the cold, and 0.40 eV at 300 K. The two states' parabolas cross 0.53 eV up, which is the classical barrier to capture without light. Any error in HSE06's gap passes into these energies. Stiff modes rule the phonons' mean energy, so the Huang–Rhys factor is a lower bound. In our tests in GaN, this method's emission peaks were 0.15 to 0.9 eV too low.", "With the Fermi level at the conduction-band bottom, Rb on Y's site and a distant vacancy of Rb together cost 0.9 eV less, so there this vacancy may turn into such a pair.", "These numbers aren't settled, and are only for information. Counted from the valence-band top, the runs put the level (+1/−2) at 1.20 eV.", "With the Fermi level less than 0.64 eV below the conduction-band bottom its energy is below zero, so it would form until it had pushed the Fermi level back.", "The size correction reaches 2.0 eV, so the energy at a charge of −3 is less sure. At a charge of +3 it has in effect become S on Y's site beside a vacancy of S. No barrier to that change was calculated, so a plain vacancy may persist, with other levels. Only the nearest neighbours are listed, so longer bonds may be left out. HSE06 often makes so wide a gap too narrow, by a few tenths of an eV or, in the widest, by over 2 eV, so levels may lie further from one edge or both than is given, and one just inside the true gap may be missed. The edges' error also passes into the formation energies of charged states, and of those with a shallow or localised carrier."]}, "run_times": {"this_property": ["Our DFT code, r²SCAN single point, 2 runs (4 atoms): 4 s (100 k-points) and 6 s (392 k-points) on 4 vCPUs (AMD EPYC).", "Our DFT code, r²SCAN single point with band energies, 2 runs (4 atoms, 100 k-points): 4 s (bands at 8 k-points) and 6 s (bands at 68 k-points) on 4 vCPUs (AMD EPYC).", "Our DFT code, HSE06 single point (4 atoms, 100 k-points): 10 s on 16 vCPUs (AMD EPYC).", "Our DFT code, r²SCAN single point with band energies (4 atoms, 196 k-points, bands at 4 k-points): 5 s on 4 vCPUs (AMD EPYC).", "Our DFT code, r²SCAN DFPT Γ-point phonons, permittivity and Born charges with their ground state (4 atoms, 100 k-points, further k-points of its own for the field's response): 23 s on 4 vCPUs (AMD EPYC).", "pydefect, finite-size charge corrections, 54 runs: 1 to 4 s each on 4 vCPUs, summing to 2.1 min.", "Its runs, timed or not, include those on the perfect crystal, and any on an element, but not those behind its hull of competing phases."]}}